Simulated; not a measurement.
{"formula": "BaSrNb4O12", "space_group": "P4/mmm", "property": "dielectric response", "method": {"name": "r²SCAN perturbation theory, at 0 K", "program": "dft", "known_error": "In our tests against measurements, in r²SCAN, electronic permittivities over 5, in transition metals' compounds, were typically 16% too high (12 crystals)."}, "notes": ["The indices and the reflectance, at normal incidence, hold well below the gap and above the vibrations, and the polarisability is by Clausius and Mossotti's relation.", "Tensors have x along a and y in the plane of a and b, and a Born tensor is that of the atom at its site's listed position, with a row for each direction of the field. An element's sites are numbered in the structure's order.", "The listed frequencies are harmonic, at Γ and transverse, with each degenerate set given once, and a negative one is imaginary. Stability away from Γ wasn't calculated.", "The remaining notes are on the crystal's structure and ground state.", "The gap in r²SCAN is typically 20 to 30% too narrow, by our tests."], "caution": "Some of these results are doubtful; see the notes after them.", "structure": {"cell": {"a": 5.622, "c": 7.949}, "sites": [["Ba", "1a", 0, 0, 0], ["Sr", "1d", 0.5, 0.5, 0.5], ["Nb", "4i", 0, 0.5, 0.252], ["O", "2e", 0, 0.5, 0.5], ["O", "2f", 0, 0.5, 0], ["O", "8r", 0.2518, 0.2518, 0.2546]], "relaxed_in": "r²SCAN", "starting_structure": "a calculated one from the Materials Project"}, "values": {"static_permittivity": null, "electronic_permittivity": 5.78, "ionic_permittivity": null, "refractive_index": 2.4, "principal_refractive_indices": [2.404, 2.404, 2.404], "birefringence": 0.0, "reflectance_below_the_gap": 0.17, "electronic_polarisability_Å3_per_formula_unit": 36.9, "static_permittivity_tensor": null, "electronic_permittivity_tensor": [[5.78, 0, 0], [0, 5.78, 0], [0, 0, 5.78]], "born_charges_e": [{"site": "Ba", "mean": 2.66, "tensor": [[2.67, 0, 0], [0, 2.67, 0], [0, 0, 2.64]]}, {"site": "Sr", "mean": 2.49, "tensor": [[2.48, 0, 0], [0, 2.48, 0], [0, 0, 2.5]]}, {"site": "Nb", "mean": 9.32, "tensor": [[9.33, 0, 0], [0, 9.31, 0], [0, 0, 9.33]]}, {"site": "O1", "mean": -3.55, "tensor": [[-1.94, 0, 0], [0, -1.48, 0], [0, 0, -7.22]]}, {"site": "O2", "mean": -3.53, "tensor": [[-1.43, 0, 0], [0, -2.17, 0], [0, 0, -7.0]]}, {"site": "O3", "mean": -3.53, "tensor": [[-4.43, 2.67, -0.21], [2.67, -4.43, -0.21], [-0.21, -0.21, -1.75]]}], "infrared_active_frequencies_cm-1": [-198, -196, 83, 103, 131, 140, 143, 227, 254, 317, 398, 418, 420, 499, 502, 834], "permittivity_that_each_adds": null, "other_optical_frequencies_cm-1": [-139, -100, 94, 114, 135, 230, 253, 260, 316, 357, 358, 400, 429, 466, 470, 471, 476, 515, 880, 916], "highest_polar_longitudinal_frequency_cm-1": 855}, "measured": ["Measured on Ba0.5Sr0.5Nb2O6 (alloy, P4bm): refractive index 2.2734 (single crystal, at 632.8 nm, along c).", "Measured on Ba0.5Sr0.5Nb2O6 (alloy, P4bm): refractive index 2.3123 (single crystal, at 632.8 nm, in the basal plane).", "Measured on Ba0.5Sr0.5Nb2O6 (alloy, P4bm): refractive index 2.3123 (single crystal, at 632.8 nm, in the basal plane, 298 K).", "Measured on Ba0.5Sr0.5Nb2O6 (alloy, P4bm): size of the birefringence 0.039 (single crystal, at 632.8 nm, 298 K)."], "ground_state": {"method": "r²SCAN", "program": "dft", "energy_above_hull_meV_per_atom": 86, "magnetic_order": "none"}, "notes_on_the_results": {"notes": ["The static permittivity is too unsure to count as a result. A vibration at Γ is imaginary, at 198i cm⁻¹, so in r²SCAN the crystal would distort, unless zero-point motion or heat holds it. The ions' response holds only at a minimum. Moving the atoms along the vibration at 198i cm⁻¹ would lower the space group to Amm2 or Pmm2, or further, depending on how its components are combined. From the electrons and the real vibrations alone, the static permittivity would be 9.92 in the plane of a and b and 9.70 along c, with a mean of 9.85. That leaves out a polar vibration that came out imaginary or at zero, so a real crystal's value may be far higher for a field along that vibration's dipole.", "The lowest optical vibration's kinetic energy is 67% O and 33% Nb, and the highest one's 100% O.", "By site, the lowest vibration's kinetic energy is 47% O3, 33% Nb and 12% O1.", "The structure's symmetry forbids piezoelectricity."]}, "run_times": {"this_property": ["r²SCAN DFPT Γ-point phonons, permittivity and Born charges with their ground state (18 atoms, 64 k-points, further k-points of its own for the field's response): 70 s on 16 vCPUs (Intel Xeon)."]}}